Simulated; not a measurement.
{"film": "amorphous In–Ga–Zn oxide (In:Ga:Zn = 3:1:1)", "defect": "one added H", "series": "Added H atoms in amorphous In–Ga–Zn oxide (In:Ga:Zn = 3:1:1), from site to site", "method": "Plane-wave PAW DFT in our DFT code, at the one k-point (¼, ¼, ¼) and at the film's own fixed lattice. r²SCAN found the structures, with the middle of a smooth cutoff at 330 eV in the searches and then at 540 eV. HSE06, DD-PBE0 and HISS are single points at those structures, at 510 eV. DD-PBE0 has 1/ε∞ = 0.26 of exact exchange, by the film's calculated ε∞, and HISS is a double range-separated hybrid. An even number of electrons was relaxed without spin, and then tested for a lower magnetic state in r²SCAN, but in the hybrids only at saddles with a narrow gap. \"HSE06, relaxed\" is no single point, but has each structure converged again in HSE06. At each charge DFT relaxed starting structures about the site, and for a full shell that stayed there a learned potential proposed more. The lowest form at the site was taken, which needn't be the lowest in the cell. Where hops were searched, it then settled, step by step, into any lower minimum that it reaches with its electrons kept, either over less than 0.2 eV or, if that minimum is no hop away, by a way no higher than its lowest hop. Values are for the settled form unless they say otherwise. H was searched throughout one sphere, of radius 3.5 Å about an O, so its forms lie at different places. At +1 it's a hydroxyl. At −1 it was searched as H⁻ on metal, and separately as a hydroxyl beside two electrons that metals trap within 4.2 Å of the H, and a level takes the lower of those in each method unless it says otherwise. That second search mostly began by drawing two metals together as the O between them made way. It had no learned potential, hops or settling, so how fast its form arises is unknown, and charge 0 wasn't started from it. A formation energy has the Fermi level at the conduction edge, counts O from ½O₂ and H from ½H₂ at rest, and has Kumagai and Oba's correction for a charge's images. A level (q/q′) is the Fermi level at which those charges tie. Levels are counted from the same method's conduction edge in the perfect cell, with its atoms at rest, so a negative one is in the gap and a positive one in the band. That edge is at Γ, from a 2×2×2 mesh. Electrons that spread over more than a quarter of the atoms are the band's, and give no value. Atoms' shares and charges, lengths and harmonic wavenumbers are r²SCAN's. A free energy adds the ideal gas and three modes for each atom that comes or goes, and no other change in the film's vibrations or edges. To see whether the glass itself had relaxed, each full shell's form was undone, with any missing O put back in the best of up to 25 holes. A form one hop away wasn't, and may include such a gain. It's the end of one of the lowest few hops, and others may end lower. In, Ga and Zn count as bonded to O within 2.65, 2.35 and 2.5 Å, and to H within 2.45, 2.2 and 2.25. A bond to O is broken or made if it passes that by 0.15 Å on both sides. Coordinates are in Å from the O, the vacant site, the H or the middle of two H.", "film's_making": "The film is modelled by 8 cubic, periodic and stoichiometric cells of 168 atoms, with no surface and no hydrogen of their own. A learned potential cooled each from a melt, at 10 K/ps from 1,900 to 700 K, at no pressure. r²SCAN relaxed the cells to zero pressure, though a cube keeps a shear stress of about 1 GPa, and aged them: it put a vacancy (neutral, and +2) or a proton at each O, or a hydride beside each metal atom, relaxed, undid that and relaxed again, and kept any form that was over 0.04 eV lower with no O–O or metal–metal bond. A wider search can still find lower ones. A sputtered or ALD film isn't made so, and its structure may differ.", "known_errors": "At 34 sites r²SCAN's search was repeated with twice the effort and another seed. Of their 60 forms, 49 kept their energy within 0.05 eV. Seven came out lower, by up to 0.4 eV (about 30% of r²SCAN's gap), and four higher, by up to 0.75. Forms in five compositions were relaxed again in cells eight times as large, in r²SCAN at the lower cutoff and with no new search. Some bare vacancies then gave their electrons to the band, and fell by 0.4 to 1.5 eV (30% of r²SCAN's gap or more), so the small cell can hold forms that a film wouldn't. They were all three neutral ones whose filled level lay within 0.3 eV of the conduction edge, three of 13 from there to 0.7, and seven of nine at +1 within 0.6, but none of 13 deeper forms. With electrons kept at the defect, 39 levels moved by 0.05 eV (root mean square; 4% of that gap), and 81 formation energies by 0.06, but 20 others, in which more than five atoms move over 0.5 Å, by 0.18 (15%). At the same structures, 16 r²SCAN levels differed in VASP by 0.04 eV, and 40 formation energies by 0.07 (root mean squares; 3 and 5% of the gap). From each method's conduction edge, 29 levels lay on average 0.57 eV higher in r²SCAN than in the RPA with G₀W₀'s edge, and 0.40 higher in HSE06 (19 and 14% of G₀W₀'s gap). DD-PBE0's and HISS's differed from the RPA's by 2 and 5% of it (root mean squares), though their gaps are 17% wider. Those tests were made before the hydroxyl was searched at −1. With about twice the starts its energy stayed within 0.05 eV at 17 of 24 sites, fell at six, by up to 0.3 eV (about 25% of r²SCAN's gap), and rose at one, by 0.4. A site then also starts from the whole cell's other minima, which lowered about one in eight, by a median of 0.3 eV and up to 1.2. Others may be missed by as much. In cells eight times as large, 20 forms with two electrons trapped beside one H were relaxed again too. Five of the nine whose filled level lay over r²SCAN's conduction edge or within 0.3 eV of it gave them to the band, but none of 11 deeper ones. With their electrons kept, their levels moved by 0.05 eV (root mean square; 3% of r²SCAN's gap). With the hydroxyl, 13 r²SCAN levels differed in VASP by 0.02 eV (2% of the gap), and 11 lay on average 0.57 eV over the RPA's, HSE06's 0.36 over, DD-PBE0's 0.04 under and HISS's 0.06 over (19, 12, 1 and 2% of G₀W₀'s gap). The correction for images puts its whole charge at the H, which by a model of two point charges lowers its level by about 0.02 eV.", "lab_check": "We found no measured thermodynamic level or formation energy of this defect in an amorphous film, so those and their trends with composition are unchecked. r²SCAN and HSE06 make H a shallow donor in crystalline ZnO, In₂O₃ and β-Ga₂O₃, as H or muonium is observed to be, while DD-PBE0 and HISS put its (+1/−1) level 0.3 eV under β-Ga₂O₃'s conduction edge. In dense amorphous InGaZnO₄ each method makes the lowest H⁺ stabler than the lowest H⁻ up to the conduction edge, in all eight cells, and in HSE06 no neutral atom was stable at any of 58 sites, as measured carriers and muons imply. A hydroxyl beside two trapped electrons, which was searched after that check, is stabler than the cell's lowest H⁺ at the edge in one of them in DD-PBE0 and HISS, and in none in r²SCAN or HSE06. With no bar set, H⁻'s filled level there (at the 50 or so sites where it stood out from the valence band) was on average 27% shallower in HSE06 than a measured state that grows with H but may be OH's, and 3 to 6% deeper in HISS and DD-PBE0. Five of hydrogen's harmonic wavenumbers in crystalline ZnO and In₂O₃ were 5.3% from measured ones in r²SCAN (root mean square, with the stretches' anharmonicity taken out), which just misses our bar of 5%. HSE06's gap of amorphous InGaZnO₄ is 21% under measured ones, and DD-PBE0's and HISS's are 8 to 9% over.", "cell": {"atoms": "In42 Ga14 Zn14 O98", "side_Å": 12.91, "film's_density_g/cm³": 6.27}, "site": "cell 7, site 113, an O that was chosen at random, apart from its cell's others", "cell's_gap_eV": {"r²SCAN": 1.14, "HSE06": 2.19, "DD-PBE0": 2.97, "HISS": 3.07, "HSE06, relaxed": 2.24}, "calculated_static_permittivity_in_the_correction": 13.9, "charges": [{"charge": "+1", "starting_structures": "59, of which 8 went to another place or bonding", "hydrogen_is": "a hydroxyl", "hydrogen": [{"nearest_O_Å": 0.982, "next_O_Å": 1.97, "between_those_O_Å": 2.94, "nearest_O's_metals": "Ga at 1.99 Å (6 O), In at 2.21 Å (5 O), In at 2.51 Å (6 O)", "Bader_charge_e": 0.61}], "from_the_chosen_site_Å": 2.89, "film's_change": {"furthest_move": "O by 0.65 Å", "move_over_0.5_Å": "1 O", "bonds_broken": "1 Ga–O and 1 Zn–O", "bonds_made": "2 Ga–O"}, "atoms_within_3.5_Å_xyz": "H 0.00 0.00 0.00; O 0.74 -0.23 0.61; O -1.39 0.13 -1.39; Ga -0.13 -0.82 2.30; O -1.47 -1.87 0.89; In 0.29 0.05 -2.63; In 2.62 0.72 -0.03; O 1.48 1.61 -1.64; O 1.27 -1.64 -1.81; Zn -2.72 -0.69 -0.18; In 1.72 -2.50 0.17; O -1.39 0.42 2.83; O -0.32 3.33 0.80; O 1.35 -2.22 2.31", "H's_wavenumbers_cm⁻¹": [3408, 1150, 759], "formation_energy_eV": {"r²SCAN": -1.28, "HSE06": -1.14, "DD-PBE0": -0.81, "HISS": -0.83, "HSE06, relaxed": -1.11}, "of_which_the_images'_correction_in_r²SCAN_eV": 0.09, "to_add_for_a_free_energy_eV": {"for its H, against 0.05 bar of H₂": {"100 °C": 0.45}}}, {"charge": "0", "searched_without": "any start from the hydroxyl beside trapped electrons, which with one electron may be a form too, and the lowest", "starting_structures": "2, of which 2 gave electrons to the conduction band", "no_form": "r²SCAN found none here, and the hybrids weren't tried."}, {"charge": "−1", "searched_as": "H⁻ on metal", "starting_structures": "45, of which 7 went to another place or bonding and 12 gave electrons to the conduction band", "hydrogen_is": "H on metal", "hydrogen": [{"nearest_O_Å": 2.509, "its_metals": "In at 1.86 Å (5 O), In at 1.93 Å (5 O)", "Bader_charge_e": -0.43}], "from_the_chosen_site_Å": 4.27, "film's_change": {"furthest_move": "O by 0.64 Å", "move_over_0.5_Å": "1 O"}, "atoms_within_3.5_Å_xyz": "H 0.00 0.00 0.00; In -1.70 0.23 0.73; In 0.44 1.22 -1.43; O -1.13 2.23 -0.20; O 1.83 -0.38 -1.70; O -1.30 -2.06 0.74; O 1.87 -2.16 0.83; O -1.17 0.51 -2.78; O 0.93 1.82 2.37; O -2.92 -0.80 -0.97; O 1.59 2.76 -0.18; Ga 2.45 -1.87 -0.88; O -1.67 0.11 2.75; Ga -1.96 -2.46 -0.89; Ga 0.24 -3.07 1.16", "H's_wavenumbers_cm⁻¹": [1442, 1157, 512], "highest_filled_Kohn–Sham_level_with_over_8%_on_H,_where_near_or_over_the_valence_edge_eV": {"r²SCAN": -0.94, "HSE06": -1.82, "DD-PBE0": -2.59, "HISS": -2.65, "HSE06, relaxed": -1.88}, "formation_energy_eV": {"r²SCAN": 1.34, "HSE06": 1.2, "DD-PBE0": 0.85, "HISS": 0.79, "HSE06, relaxed": 1.18}, "of_which_the_images'_correction_in_r²SCAN_eV": 0.1, "to_add_for_a_free_energy_eV": {"for its H, against 0.05 bar of H₂": {"100 °C": 0.31, "250 °C": 0.43}}}, {"charge": "−1", "searched_as": "a hydroxyl beside two trapped electrons", "starting_structures": "97, of which 58 gave electrons to the conduction band, 8 went to another place or bonding and 2 trapped their charge elsewhere in the film", "hydrogen_is": "a hydroxyl", "hydrogen": [{"nearest_O_Å": 0.979, "next_O_Å": 1.78, "between_those_O_Å": 2.76, "nearest_O's_metals": "In at 2.17 Å (6 O), In at 2.18 Å (6 O)", "Bader_charge_e": 0.6}], "trapped_electrons": {"of_the_highest_filled_level": "In with 3 O has 26% (and gains 0.82 e), In with 5 O has 8% (and gains 0.23 e), Zn with 3 O has 7% (and gains 0.16 e)", "closest_of_those_metals": "In–In at 2.93 Å, against 3.12 in the perfect film"}, "from_the_chosen_site_Å": 3.21, "film's_change": {"furthest_move": "O by 2.31 Å", "move_over_0.5_Å": "3 O and 1 In", "bonds_broken": "4 In–O and 1 Zn–O", "bonds_made": "3 In–O and 1 Ga–O"}, "atoms_within_3.5_Å_xyz": "H 0.00 0.00 0.00; O -0.45 0.86 -0.11; O 0.88 -1.55 0.09; Ga 1.50 -1.30 -1.63; O -2.19 -1.40 0.00; Ga -0.71 -2.53 0.45; O 0.73 0.03 -2.58; In -2.63 0.80 0.04; In -0.35 1.81 -2.06; O 2.83 0.68 1.30; In 1.45 2.25 1.73; O -1.24 -2.08 2.30; Zn 0.27 -1.29 3.14; O -2.65 0.73 2.07", "H's_wavenumbers_cm⁻¹": [3416, 1006, 838], "trapped_electrons'_Kohn–Sham_level_eV": {"r²SCAN": -0.48, "HSE06": -1.07, "DD-PBE0": -1.79, "HISS": -1.6, "HSE06, relaxed": -1.13}, "formation_energy_eV": {"r²SCAN": 0.81, "HSE06": 0.6, "DD-PBE0": 0.27, "HISS": 0.34, "HSE06, relaxed": 0.58}, "of_which_the_images'_correction_in_r²SCAN_eV": 0.09, "to_add_for_a_free_energy_eV": {"for its H, against 0.05 bar of H₂": {"100 °C": 0.44}}, "relaxed_at_+1,_in_r²SCAN_at_the_lower_cutoff": {"over_the_form_given_at_+1_eV": 0.63, "film's_furthest_atom_from_its_first_place_Å": 0.52}}], "level_(+1/−1)_from_the_conduction_edge_eV": {"r²SCAN": 1.04, "HSE06": 0.87, "DD-PBE0": 0.54, "HISS": 0.59, "HSE06, relaxed": 0.84}, "that_level_with_each_form_at_−1_eV": {"searched as H⁻ on metal": {"r²SCAN": 1.31, "HSE06": 1.17, "DD-PBE0": 0.83, "HISS": 0.81, "HSE06, relaxed": 1.15}, "searched as a hydroxyl beside two trapped electrons": {"r²SCAN": 1.04, "HSE06": 0.87, "DD-PBE0": 0.54, "HISS": 0.59, "HSE06, relaxed": 0.84}}, "stable_charge_at_the_conduction_edge,_before_any_hop": {"r²SCAN": "+1", "HSE06": "+1", "DD-PBE0": "+1", "HISS": "+1", "HSE06, relaxed": "+1"}, "those_methods_agree_on_it": true, "notes": ["In the first form at −1, it settled outside the places or the bonding that were searched, and the values are for where it went."], "note_on_the_runs": "A run of rough relaxations has up to four, with the time of all and the steps of the longest.", "run_times": ["rough r²SCAN relaxations of a search, in our DFT code, 33 runs (168 to 169 atoms): 50 to 534 s each on 8 vCPUs (AMD EPYC).", "relaxations with a learned potential, and not DFT, 2 runs (169 atoms): 6 to 9 s each on one shared H100.", "r²SCAN relaxation and single point, in our DFT code, 3 runs (169 atoms): 217 to 410 s each on 8 vCPUs (AMD EPYC).", "single points in HSE06, DD-PBE0, HISS, with the search for lower states, in our DFT code, 3 runs (168 to 169 atoms): 40 to 88 s each on one H200.", "HSE06 relaxation and single point, in our DFT code, 3 runs (168 to 169 atoms): 28 to 31 s each on one H200.", "r²SCAN force constants by finite differences, in our DFT code, 3 runs (169 atoms): 323 to 516 s each on 8 vCPUs (AMD EPYC, Intel Xeon).", "the molecule H₂ in each method, in our DFT code (2 atoms): 46 s on one H200.", "rough r²SCAN relaxations of a search, in our DFT code, 27 runs (168 to 169 atoms): 180 to 2,843 s each on 4 vCPUs (AMD EPYC, Intel Xeon).", "single points in HSE06, DD-PBE0, HISS, with the search for lower states, in our DFT code (169 atoms): 1,441 s on 16 vCPUs (Intel Xeon).", "HSE06 relaxation and single point, in our DFT code (169 atoms): 1,342 s on 16 vCPUs (Intel Xeon).", "r²SCAN relaxation and single point, in our DFT code (168 atoms): 13 s on one H200.", "single points in r²SCAN, HSE06, DD-PBE0, HISS, with the search for lower states, in our DFT code (168 atoms): 127 s on one H200.", "single points in HSE06, with the search for lower states, in our DFT code (168 atoms): 43 s on one H200."]}